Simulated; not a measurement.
{"formula": "Y5IrIn4", "space_group": "P4/mmm", "property": "a calculation that gave no result", "of": {"calculation": "magnetocrystalline anisotropy", "settings": {"functional": "r2SCAN", "self-consistent": false}}, "method": {"name": "magnetocrystalline anisotropy, for the crystal as relaxed in r²SCAN", "program": "dft"}, "caution": "The crystal's structure or ground state is in some doubt; see the notes after the results.", "structure": {"cell": {"a": 3.463, "c": 21.005}, "sites": [["Y", "1a", 0, 0, 0], ["Y", "2g", 0, 0, 0.209], ["Y", "2g", 0, 0, 0.4208], ["Ir", "1d", 0.5, 0.5, 0.5], ["In", "2h", 0.5, 0.5, 0.1043], ["In", "2h", 0.5, 0.5, 0.3117]], "relaxed_in": "r²SCAN", "starting_structure": "a calculated one from the Alexandria database"}, "ground_state": {"method": "r²SCAN", "program": "dft", "energy_above_hull_meV_per_atom": 34, "magnetic_order": "ferrimagnetic", "kind_of_order_is_decided_in_this_method": false}, "notes_on_the_results": {"notes": ["The anisotropy is not settled, since the spins' response to spin–orbit coupling could not be solved.", "The remaining notes are on the crystal's structure and ground state.", "The magnetic order is undecided, since the lowest states are too close to rank with confidence. DFT often gives a metal weak moments that the real one lacks, so this one's may not be real."]}, "run_times": {"this_calculation": ["r²SCAN single point with force-theorem magnetic anisotropy, stopped by an error (10 atoms, 162 k-points, spin-polarised): 49 s on 16 vCPUs (AMD EPYC)."]}}